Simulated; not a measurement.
{"formula": "TlPdSe", "space_group": "C2/m", "property": "electric field gradients and quadrupole couplings", "method": {"name": "r²SCAN+rVV10", "program": "dft", "known_error": "In our tests on 74 crystals, 83 quadrupole couplings of various elements lay typically 10% from the measured ones, and within 25% four times in five, though small ones can be far off."}, "notes": ["The gradients are for atoms at rest. Vzz is the tensor's principal value of largest size. A site's number counts its element's sites in the structure's order.", "Spin–orbit coupling is left out, which can move the gradients at and beside Tl. In our tests it moved some heavy elements' by next to nothing, and Bi's in Bi₂Se₃ by over half.", "We haven't compared a gradient at Tl with measurement, so the known error doesn't cover it."], "caution": "Some of these results are doubtful; see the notes after them.", "structure": {"cell": {"a": 13.131, "b": 3.699, "c": 5.933, "beta": 87.47}, "sites": [["Tl", "4i", 0.1552, 0, 0.6401], ["Pd", "2a", 0, 0, 0], ["Pd", "2d", 0, 0.5, 0.5], ["Se", "4i", 0.3943, 0, 0.8533]], "relaxed_in": "r²SCAN+rVV10", "starting_structure": "a calculated one from the Alexandria database"}, "values": {"sites": {"Tl": {"Vzz_1e21_V_per_m2": -18.5, "asymmetry": 0.35}, "Pd1": {"Vzz_1e21_V_per_m2": null}, "Pd2": {"Vzz_1e21_V_per_m2": null}, "Se": {"Vzz_1e21_V_per_m2": -7.29, "asymmetry": 0.29, "Vzz_axis": "at 16° to its shortest bond (to Pd)"}}}, "ground_state": {"method": "r²SCAN+rVV10", "program": "dft", "energy_above_hull_meV_per_atom": 37, "magnetic_order": "none"}, "notes_on_the_results": {"notes": ["In 10²¹ V/m², Vzz comes out as +1.84 (asymmetry 0.94) at Pd1 and −13.0 (asymmetry 0.22) at Pd2. That isn't given as a value, since it's what is left of large parts that cancel, on which our codes have disagreed.", "By Löwdin's projections, Se's p orbital along the axis of Vzz holds 1.53 electrons, and the two across it 1.44 each on average. These counts move charge from anions to cations, so they compare only between sites with like neighbours, and to about 0.03 electron. In our tests an imbalance of under 0.2 electron followed the gradient poorly.", "At Tl, a coarser mesh of k-points may change the gradient by up to a quarter, or by 0.04 × 10²¹ V/m² where it is small.", "Where the asymmetry is near 1, Vzz's sign and axis say little.", "The remaining notes are on the crystal's structure and ground state.", "Spin–orbit coupling takes the ground state's density of states at the Fermi level from 0.12 to 0.15 per eV per atom."]}, "run_times": {"this_property": ["r²SCAN+rVV10 single point with electric field gradients, 2 runs (6 atoms): 29 s (1,440 k-points) and 32 s (3,000 k-points) on 16 vCPUs (Intel Xeon).", "r²SCAN+rVV10 single point (6 atoms, 648 k-points): 6 s on 16 vCPUs (AMD EPYC).", "Together these used 18 vCPU-minutes."]}}